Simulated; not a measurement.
{"formula": "AlSnO3", "space_group": "P-31m", "property": "refractive index and optical absorption", "method": {"name": "r²SCAN by independent particles, moved to HSE06's gap, without excitons, local fields, phonons or spin–orbit coupling", "program": "dft", "known_error": "In our tests on 54 crystals with direct gaps over 1.2 eV, it missed the refractive index measured below the gap by 3% on average, while Abbe numbers were about a quarter too high, and absorption near the edge was often only half the measured."}, "notes": ["The onsets share the error of HSE06's gap. In our tests on 31 oxides and halides of Zn, Cd, Ga, In, Ge, Sn or Sb, HSE06's gap was nearly always narrower than the measured one, by 0.55 eV on average.", "The remaining notes are on the crystal's structure and ground state.", "The gap in r²SCAN is typically 20 to 30% too narrow, by our tests."], "structure": {"cell": {"a": 4.969, "c": 6.459}, "sites": [["Al", "2c", "1/3", "2/3", 0], ["Sn", "2e", 0, 0, 0.2839], ["O", "6k", 0.3636, 0, 0.161]], "relaxed_in": "r²SCAN", "starting_structure": "a calculated one from the Alexandria database"}, "values": {"refractive_index_at_long_wavelengths": 1.89, "electronic_permittivity": 3.56, "refractive_index_at_589_nm": 1.94, "refractive_index_at_589_nm_by_polarisation": {"across c": 1.87, "along c": 2.08}, "birefringence_at_long_wavelengths": 0.157, "birefringence_at_589_nm": 0.207, "abbe_number": 20, "onset_of_direct_absorption_at_1_per_μm_eV": 3.49, "onset_above_band_gap_eV": 0.02, "onset_of_direct_absorption_at_10_per_μm_eV": 4.36, "direct_absorption_at_589_nm_per_μm": 0, "efficiency_of_an_ideal_solar_cell_0.5_μm_thick_by_direct_absorption_percent": 1.3}, "ground_state": {"method": "r²SCAN", "program": "dft", "energy_above_hull_meV_per_atom": 122, "magnetic_order": "none"}, "notes_on_the_results": {"notes": ["Every transition is moved up by 0.83 eV, which makes the least direct gap 3.47 eV, as in HSE06. That is also its band gap.", "The transition across r²SCAN's least direct gap, at A, is allowed: its Kane energy 2|p|²/m is 3.47 eV, as a mean over polarisations (0.00 across c and 10 along c).", "Some polarisation reaches 1 per μm at 3.47 eV, and at 4.11 eV all of them do, a spread of 0.65 eV. By axis, it is first reached at 4.11 eV across c and 3.47 eV along c.", "Up to 10 eV, the mean ε₂, smoothed, has 5 peaks, of which the lowest in energy and the most prominent are 2.9 at 4.8 eV, 3.8 at 6.6 eV, 2.5 at 8.1 eV and 2.7 at 8.7 eV."]}, "run_times": {"this_property": ["HSE06 single point with band energies (10 atoms, 81 k-points, bands at 3 k-points): 11 s on 16 vCPUs (AMD EPYC).", "r²SCAN single point with independent-particle optics, 2 runs (10 atoms, 150 k-points): 7 s (1 k-point for the optics, 17 empty bands) and 6.3 min (31 empty bands) on 4 vCPUs (AMD EPYC).", "Together these used 29 vCPU-minutes."]}}